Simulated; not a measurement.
{"formula": "MgAg", "space_group": "Pm-3m", "property": "the elastic constants, and the bulk, shear and Young's moduli, in HSE06+D3", "method": {"name": "small strains in HSE06, starting from the crystal as relaxed in HSE06+D3", "program": "dft", "run_in": "HSE06+D3", "as_run": ["The DFT code strained the relaxed crystal in HSE06+D3. Its stresses are corrected for a coarse k-mesh by runs of r²SCAN+rVV10. r²SCAN has next to no gap there, so that correction is rough."], "in_general": "The crystal is relaxed in HSE06, with D3 dispersion if its ground state is in HSE06+D3 or has layers, chains or molecules, and strained slightly along each independent direction, in its magnetic order. Each cell's atoms are relaxed on a coarse k-mesh, and r²SCAN's change of stress on a fine one corrects for that, except in magnetic, correlated or nearly gapless insulators. The moduli are Hill's means at 0 K. The DFT code relaxes the crystal and each strained cell's atoms, and gives the stresses. Our own scripts combine them and fit the constants."}, "caution": "Some of these results are doubtful; see the notes after them.", "values": {"bulk_modulus_in_HSE06+D3_in_GPa": 79, "shear_modulus_in_HSE06+D3_in_GPa": 37, "Young's_modulus_in_HSE06+D3_in_GPa": 96}, "structure": {"cell": {"a": 3.244}, "sites": [["Mg", "1a", 0, 0, 0], ["Ag", "1b", 0.5, 0.5, 0.5]], "relaxed_in": "HSE06+D3", "starting_structure": "a measured one from the Crystallography Open Database"}, "notes_on_the_results": {"notes": ["The DFT code strained the relaxed crystal in HSE06+D3. Its stresses are corrected for a coarse k-mesh by runs of r²SCAN+rVV10. r²SCAN has next to no gap there, so that correction is rough.", "Elastic constants in GPa (atoms relaxed under strains of about 2%): C₁₁ = 100, C₁₂ = 67.8, C₄₄ = 64.2.", "A polycrystal, by Hill's mean: bulk modulus 78.5 GPa, shear modulus 37.1 GPa, Young's modulus 96.3 GPa, Poisson's ratio 0.30. The crystal is so anisotropic that the mean is only a rough guide, since Reuss's and Voigt's bounds put the shear modulus between 29.3 and 45.0 GPa.", "With 2,048 k-points on the coarse mesh in place of 1,372, the bulk and shear moduli are 78.6 and 39.2 GPa, and single strains' stiffnesses move by up to 7%.", "Held at the hybrid's lattice and not its own, and with its atoms relaxed, r²SCAN+rVV10 gives a bulk modulus of 88.9 GPa and a shear modulus of 37.8 GPa."], "on_the_method": {"caveats": ["With 2,048 k-points on the coarse mesh in place of 1,372, the bulk and shear moduli are 78.6 and 39.2 GPa, and single strains' stiffnesses move by up to 7%."]}}, "run_times": {"this_calculation": ["r²SCAN+rVV10 relaxation in a fixed cell for the elastic constants, 3 runs (2 atoms, 25×25×25 k-mesh, 1 step): 8 to 14 s each on 16 vCPUs, summing to 34 s.", "HSE06+D3 relaxation in a fixed cell for the elastic constants, 2 runs (2 atoms, 1,372 k-points, 1 step): 26 s each on 16 vCPUs (AMD EPYC).", "r²SCAN+rVV10 single point for the elastic constants, 4 runs (2 atoms): from 4 s (2,048 k-points) to 8 s (1,372 k-points) on 4 vCPUs, summing to 24 s.", "r²SCAN+rVV10 single point for the elastic constants, 2 runs (2 atoms, 25×25×25 k-mesh): 5 s each on 16 vCPUs (AMD EPYC).", "HSE06+D3 single point for the elastic constants, 2 runs (2 atoms, 2,048 k-points): 38 to 62 s each on 16 vCPUs (AMD EPYC).", "Together these used 54 vCPU-minutes."]}}